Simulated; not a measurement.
{"formula": "La2SiO5", "space_group": "C2/c", "property": "electric field gradients and quadrupole couplings", "method": {"name": "r²SCAN", "program": "dft", "known_error": "In our tests on 74 crystals, 83 quadrupole couplings of various elements lay typically 10% from the measured ones, and within 25% four times in five, though small ones can be far off."}, "notes": ["The gradients are for atoms at rest. Vzz is the tensor's principal value of largest size. A coupling is the size of eQVzz/h, for the isotope's tabulated quadrupole moment Q (Stone, IAEA, INDC(NDS)-0833, 2021). A site's number counts its element's sites in the structure's order.", "The remaining notes are on the crystal's structure and ground state.", "The gap in r²SCAN is typically 20 to 30% too narrow, by our tests."], "caution": "Some of these results are doubtful; see the notes after them.", "values": {"sites": {"La1": {"Vzz_1e21_V_per_m2": 11.5, "asymmetry": 0.5, "Vzz_axis": "at 54° to its shortest bond (to O)", "isotope": "139La", "quadrupole_coupling_size_MHz": 57.5, "highest_NQR_line_MHz": 12.0}, "La2": {"Vzz_1e21_V_per_m2": 22.8, "asymmetry": 0.61, "Vzz_axis": "at 33° to its shortest bond (to O)", "isotope": "139La", "quadrupole_coupling_size_MHz": 114, "highest_NQR_line_MHz": 23.4}, "La3": {"Vzz_1e21_V_per_m2": 5.9, "asymmetry": 0.72, "Vzz_axis": "at 13° to its shortest bond (to O)", "isotope": "139La", "quadrupole_coupling_size_MHz": 29.4, "highest_NQR_line_MHz": 5.96}, "Si1": {"Vzz_1e21_V_per_m2": -0.53, "asymmetry": 0.84}, "Si2": {"Vzz_1e21_V_per_m2": 1.26, "asymmetry": 0.37}, "O1": {"Vzz_1e21_V_per_m2": -0.87, "asymmetry": 0.47, "isotope": "17O", "quadrupole_coupling_size_MHz": 0.541, "highest_NQR_line_MHz": 0.156}, "O2": {"Vzz_1e21_V_per_m2": 4.65, "asymmetry": 0.05, "isotope": "17O", "quadrupole_coupling_size_MHz": 2.88, "highest_NQR_line_MHz": 0.864}, "O3": {"Vzz_1e21_V_per_m2": 4.39, "asymmetry": 0.3, "isotope": "17O", "quadrupole_coupling_size_MHz": 2.72, "highest_NQR_line_MHz": 0.802}, "O4": {"Vzz_1e21_V_per_m2": 4.4, "asymmetry": 0.25, "isotope": "17O", "quadrupole_coupling_size_MHz": 2.72, "highest_NQR_line_MHz": 0.807}, "O5": {"Vzz_1e21_V_per_m2": 3.14, "asymmetry": 0.6, "isotope": "17O", "quadrupole_coupling_size_MHz": 1.94, "highest_NQR_line_MHz": 0.55}, "O6": {"Vzz_1e21_V_per_m2": 0.56, "asymmetry": 0.97, "isotope": "17O", "quadrupole_coupling_size_MHz": 0.349, "highest_NQR_line_MHz": 0.093}, "O7": {"Vzz_1e21_V_per_m2": 3.62, "asymmetry": 0.25, "isotope": "17O", "quadrupole_coupling_size_MHz": 2.24, "highest_NQR_line_MHz": 0.664}, "O8": {"Vzz_1e21_V_per_m2": 3.77, "asymmetry": 0.39, "isotope": "17O", "quadrupole_coupling_size_MHz": 2.33, "highest_NQR_line_MHz": 0.68}}}, "structure": {"cell": {"a": 11.433, "b": 11.853, "c": 11.655, "beta": 98.8}, "sites": [["La", "8f", 0.0253, 0.1383, 0.4294], ["La", "8f", 0.1411, 0.3571, 0.9302], ["La", "8f", 0.1915, 0.3327, 0.2575], ["Si", "4e", 0, 0.8725, 0.25], ["Si", "8f", 0.1683, 0.4023, 0.5595], ["O", "4e", 0, 0.248, 0.25], ["O", "8f", 0.0217, 0.0514, 0.637], ["O", "8f", 0.0595, 0.3123, 0.5389], ["O", "8f", 0.1155, 0.2077, 0.7898], ["O", "8f", 0.1293, 0.4818, 0.1197], ["O", "8f", 0.1659, 0.22, 0.0767], ["O", "8f", 0.2047, 0.4439, 0.4344], ["O", "8f", 0.2159, 0.1567, 0.3661]], "relaxed_in": "r²SCAN", "starting_structure": "a calculated one from the Materials Project"}, "ground_state": {"method": "r²SCAN", "program": "dft", "energy_above_hull_meV_per_atom": 76, "magnetic_order": "none"}, "notes_on_the_results": {"notes": ["Where the asymmetry is near 1, Vzz's sign and axis say little.", "The remaining notes are on the crystal's structure and ground state.", "The crystal lies 76 meV per atom above another structure of this formula, one from the Materials Project in space group P2_1/c."]}, "run_times": {"this_property": ["r²SCAN single point with electric field gradients (48 atoms, 72 k-points): 23 s on 16 vCPUs (AMD EPYC)."]}}